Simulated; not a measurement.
{"formula": "AgGaS2", "space_group": "I-42d", "property": "relaxed structure and ground state", "method": {"name": "r²SCAN+rVV10", "program": "dft", "in_general": "The crystal is relaxed with density functional theory in a plane-wave PAW code, using r²SCAN+rVV10, with spin. That is r²SCAN, a meta-GGA functional, with the nonlocal rVV10 term for dispersion forces. DFT starts from a learned potential's guess (PET-MAD or PET-OMat) where that lies near the starting structure, and from the starting structure too where the guess goes far. A few collinear magnetic orders are tried wherever a moment survives, and the relaxation keeps the starting symmetry unless such an order lowers it. All this is at 0 K, for perfectly ordered crystals, without zero-point energy, spin–orbit coupling or a Hubbard U."}, "structure": {"cell": {"a": 5.736, "c": 10.312}, "sites": [["Ag", "4a", 0, 0, 0], ["Ga", "4b", 0, 0, 0.5], ["S", "8d", 0.2883, 0.25, 0.125]], "relaxed_in": "r²SCAN+rVV10", "starting_structure": "a measured one from the Crystallography Open Database", "before_relaxation": {"space_group": "I-42d", "cell": {"a": 5.743, "c": 10.26}, "sites": [["Ag", "4a", 0, 0, 0], ["Ga", "4b", 0, 0, 0.5], ["S", "8d", 0.28, 0.25, 0.125]]}}, "values": {"volume_Å3_per_atom": 21.21, "density_g_per_cm3": 4.73, "formation_energy_eV_per_atom": -0.622, "cohesive_energy_eV_per_atom": 3.71, "band_gap_eV": 1.57, "least_direct_gap_eV": 1.57, "magnetic_order": "none"}, "measured": ["Measured at an unlisted temperature: a = 5.743 Å and c = 10.260 Å (Hahn et al., Zeitschrift für anorganische und allgemeine Chemie, 1953; COD 1509348). The relaxed volume is 0.3% larger. In the measured cell, the relaxed fractional coordinates put every atom within 0.05 Å of its measured place."], "notes_on_the_results": {"notes": ["Relaxed AgGaS₂: space group I-42d, 8 atoms in the primitive cell, 21.21 Å³ per atom, 4.73 g/cm³", "Neighbours: Ag has 4 S at 2.54 Å [AgS₄ tetrahedron, angles 105 to 119°]. Ga has 4 S at 2.28 Å [GaS₄ tetrahedron]. S has 2 Ga at 2.28 Å (116° apart) and 2 Ag at 2.54 Å. The shortest Ag–Ag distance is 3.86 Å, Ag–Ga 3.86 Å and Ga–Ga 3.86 Å.", "Formation energy: −0.622 eV per atom, from fcc Ag (space group Fm-3m), α-Ga (space group Cmce) and orthorhombic S₈ (space group Fddd).", "Magnetism: no moments survive from a start with parallel spins.", "Band gap (r²SCAN+rVV10): 1.57 eV, direct, at Γ."]}, "run_times": {"this_calculation": ["r²SCAN+rVV10 single point, 2 runs (8 atoms): 19 s (245 k-points) and 41 s (75 k-points, spin-polarised) on 4 vCPUs (Intel Xeon).", "r²SCAN+rVV10 relaxation (8 atoms, 75 k-points, 5 steps): 1.7 min on 4 vCPUs (Intel Xeon).", "r²SCAN+rVV10 single point with band energies, 2 runs (8 atoms, 75 k-points): 24 s (bands at 3 k-points) and 37 s (bands at 38 k-points) on 4 vCPUs (Intel Xeon).", "Together these used 15 vCPU-minutes."]}}